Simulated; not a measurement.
{"formula": "K2LiPu3O12", "space_group": "R-3m", "property": "effective masses", "method": {"name": "r²SCAN without spin–orbit coupling or phonons, as the bare bands' conductivity masses, averaged over each edge's carriers at 300 K", "program": "The DFT code and BoltzTraP2 26.3.1"}, "notes": ["A carrier's mass is the harmonic mean over directions.", "The distance to the next band is the least at one k-point, among the states within 0.1 eV of the edge.", "The masses are averaged over magnetic domains.", "A density-of-states mass is that of one band with both spins which would hold as many carriers.", "The moments are held in their order, which a real crystal may have lost at 300 K. Another order, even of nearly the same energy, can halve or double a heavy mass.", "Values are capped at 50 mₑ. A heavier mass is only rough, and the interpolation's noise can make it far too light.", "In reality an actinide's 5f bands are much changed by spin–orbit coupling and by correlation, which are left out, so the figures for any edge that is made of them are only a rough guide.", "The remaining notes are on the crystal's structure and ground state.", "A partly filled 5f shell has several states in r²SCAN, and a calculation can end in one that is up to 0.1 eV per atom above the lowest, with another gap and another ranking of the magnetic orders.", "r²SCAN puts the filled 5f levels of plutonium too high and the empty ones too low, so the real gap may be much wider than r²SCAN's, as it was by 1.5 to 2 eV in our tests of three dioxides.", "With spin–orbit coupling a gap in r²SCAN is usually too narrow, so it needn't be nearer the real one than the gap without.", "r²SCAN can choose the wrong magnetic order, or give one to a crystal that really has none."], "caution": "Some of these results are doubtful; see the notes after them.", "values": {"electron_mass_mₑ": 2.6, "electron_masses_by_direction_mₑ": {"in the ab plane": 1.7, "along c": "over 50"}, "electron_density_of_states_mass_mₑ": 3.5, "effective_density_of_conduction_states_at_300_K_per_cm3": 1.6e+20, "conduction_bottom_at": "Γ", "distance_to_the_next_conduction_band_of_its_spin_eV": 0.25, "distance_to_the_conduction_bottom_of_the_other_spin_eV": 0.08, "hole_mass_mₑ": 5.3, "hole_masses_by_direction_mₑ": {"in the ab plane": 5.5, "along c": 4.9}, "hole_density_of_states_mass_mₑ": 4.0, "effective_density_of_valence_states_at_300_K_per_cm3": 2e+20, "valence_top_at": "Γ", "distance_to_the_next_valence_band_of_its_spin_eV": 0.03, "distance_to_the_valence_top_of_the_other_spin_eV": 0.09}, "structure": {"cell": {"a": 7.804, "c": 16.885}, "sites": [["K", "6c", 0, 0, 0.3727], ["Li", "3a", 0, 0, 0], ["Pu", "9d", 0.5, 0, 0.5], ["O", "18h", 0.1306, 0.8694, 0.195], ["O", "18h", 0.1284, 0.8716, 0.9349]], "relaxed_in": "r²SCAN", "starting_structure": "a calculated one from the Alexandria database"}, "ground_state": {"method": "r²SCAN", "program": "dft", "energy_above_hull_meV_per_atom": 77, "magnetic_order": "ferrimagnetic", "kind_of_order_is_decided_in_this_method": false}, "notes_on_the_results": {"notes": ["Electrons, whose edge lies at Γ: 1.73 mₑ in the ab plane and 43000 along c, with a harmonic mean of 2.59. Their density-of-states mass, that of one band with both spins which would hold as many carriers as all their valleys do, is 3.46 mₑ. At the edge's own wavevector, the next band of its spin lies 0.39 eV higher. Among the states within 0.1 eV of the edge, that vertical distance falls to about 0.25 eV. The other spin's edge lies about 0.08 eV higher.", "The gap of these bands, 1.22 eV, is well under HSE06's, 2.44, so their edges may be other states than the real ones, or have other shapes.", "The remaining notes are on the crystal's structure and ground state.", "The ground state's moments on plutonium are the spins alone, without the orbital moments that spin–orbit coupling brings. The real moments on plutonium, and their order, may be quite different, or they may vanish.", "The magnetic order is undecided, since the lowest states are too close to rank with confidence."], "on_the_method": {"known_error": "We have no test on magnets or on bands as narrow as its holes', whose masses depend strongly on the functional, and whose real carriers often hop as small polarons."}}, "run_times": {"this_property": ["r²SCAN single point with band energies, 4 runs (18 atoms, 196 k-points, spin-polarised): from 56 s (bands at 70 k-points) to 3.1 min (bands at 270 k-points) on 16 vCPUs (Intel Xeon), summing to 8.4 min.", "BoltzTraP2, band interpolation and Boltzmann transport (18 atoms, 17 bands, 308 irreducible k-points): 6 s on 4 vCPUs (AMD EPYC).", "Together these used 2.3 vCPU-hours."]}}